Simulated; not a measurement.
{"title": "Selective deposition: binding and first reactions of Hf(OtBu)₄ [tetrakis(tert-butoxo)hafnium] on bare amorphous Al₂O₃", "notation": "A star marks what is bound to the surface. OtBu is tert-butoxo.", "series": [{"series": "Selective deposition: Hf(OtBu)₄ [tetrakis(tert-butoxo)hafnium] on each surface", "what_changes": "the surface"}, {"series": "Selective deposition: each precursor on bare amorphous Al₂O₃", "what_changes": "the precursor"}], "method": {"slab": "The slab was cut from a glass that the learned potential PET-MAD-S 1.6 quenched from the melt, and that r²SCAN+rVV10 relaxed to zero stress. Its lower part is held, and carries three split water molecules. That potential placed the water, and annealed the slab, and r²SCAN+rVV10 then chose among several forms. For this record DFT relaxed all but the 52 held atoms of the slab's 99 (Al₃₆H₆O₅₇), in a periodic cell of 10.36 by 10.70 Å at 90° (1.11 nm²) that is 32.5 Å high.", "dft": "Plane-wave PAW DFT, with a cutoff of 540 eV (around which the plane waves fade out), the Γ point alone, Gaussian smearing of 0.01 eV and a dipole correction. Each gas is one molecule in a box, at the same cutoff. Structures were converged on r²SCAN+rVV10's own forces, to 0.03 eV/Å unless a doubt says otherwise, by our optimiser, in which a learned potential only chooses the next point. Each energy is then a single point with a search for lower electronic states, magnetic ones included. The values in HSE06-D3(BJ), optB88-vdW, rev-vdW-DF2 and ωB97M-V are such single points on r²SCAN+rVV10's structures, and not those methods' own minima or saddles.", "search_for_poses": "Poses of the whole molecule were proposed by the learned potential PET-MAD-S 1.6.0 and another learned potential, from 240 starts and by brief heating. DFT relaxed 6 of the lowest. The bound state is the lowest that stayed whole, of those and of the reactions' own starts, and a lower one may exist.", "search_for_reactions": "The sorts of reaction were chosen by rule, from the molecule's groups and the face's sites. Each was searched with the potential PET-MAD (PET-MAD-S 1.6, learned from r²SCAN without spin), with D3(BJ) added, from many docked starts at a few sites of each kind and from the lowest poses, by climbing from half-made bonds and by driving them. A second search with a learned potential proposed further paths. DFT followed the likeliest paths of the likeliest sorts, going by their tops and by how firmly their products are held. A product is its own path's, and a lower one may lie at another site. No barrier was searched for between the gas, the bound state and a path's own start. A lower path, or another reaction altogether, may exist.", "warnings": "The optimiser's points go through the program's interface for dynamics, which can warn of a trajectory's energy whenever the search jumps to an unrelated structure. A real change of electronic state at a given structure shows against its single point, and is then listed as a doubt.", "states": "All of these are r²SCAN+rVV10's, unless a key names another method. An atom's number is its place in the cell, and a bonded neighbour is any atom within about 1.3 times the sum of the covalent radii, which at a saddle can be a mere contact. Energies count from the surface before the step, with any arriving gas far away. An imaginary wavenumber is from DFT's curvature along a direction that the optimiser's model gave, so its size is a lower limit. A slab's gap and edges are those of the whole thin slab at its k-points, surface states and underside included, so they aren't the material's own. Where a molecule has no bound empty level, its LUMO is a state of its box. The dipole is the whole cell's, and is positive where its positive end is on top. Positions are those of the molecule and the atoms that hold it, with the vacuum along +z."}, "known_errors": ["This method's transition states missed our check against measurements: r²SCAN+rVV10 put 18 of 19, mostly of small molecules on silicon and metals, lower against the gas than experiments do, and was off by 0.38 eV on average (76% of their mean size, or 3.7 decades in a rate at 250 °C), and rev-vdW-DF2 by 0.30 eV (59%). A second check judged r²SCAN+rVV10's mean errors by pass marks that we fixed beforehand. Its measurements are mostly of small molecules, and its desorptions mostly of weakly bound ones, near 200 K. The 55 free-energy barriers to desorption from metals were 22% off, mostly too high, which passes, but is no better than guessing one value for all (rev-vdW-DF2 was 30% off, mostly too low, and misses). Without Au and Ag r²SCAN+rVV10's error is 32%, which would miss. The 31 on bare oxides and graphite were 18% off, which passes (rev-vdW-DF2 was 29% off, and misses). The 20 prefactors of desorption were 1.5 decades off, mostly too high, which only just passes, but is no better than guessing one value for all. The 16 free-energy barriers to a first reaction on metals were 26% off, mostly too low, which misses (rev-vdW-DF2 was 26% off, mostly too low, and misses). The 14 free-energy barriers to a layer's decomposition on metals were 51% off, mostly too high, which misses, and is no better than guessing one value for all (rev-vdW-DF2 was 50% off, and misses). The worst was four times too high, in a perfect layer that left its fragments no free site, and 3 more layers gave no value. The 10 chances that a precursor reacts at a collision were 4.2 decades off, too high in 8, which misses, and is no better than guessing one value for all (rev-vdW-DF2 was 4.0 decades off, too high in 8, and misses). About half of those references are our estimates from the dose that saturates a face, whereas the calculation is for its best site. The 12 chances that H₂ or CH₄ reacts at a collision with a metal were 1.6 decades off, too high in 12, which passes (rev-vdW-DF2 was 1.0 decades off, too high in 10, and passes). The 43 full layers' densities were 27% off, which misses. On metals the outcome was right for 42 of 43 molecules that react on heating, and 18 of 27 that leave whole, which misses. Another 5 of its slowest cases hadn't ended. No rate was checked for a precursor of Mo, Ru or Hf, on a native oxide, or for any precursor on a layer.", "In r²SCAN+rVV10, 39 bound states moved by 0.02 eV on average (1% of the binding), and by 0.2 eV at most. The tops of 34 fastest reactions moved by 0.11 eV (11% of the barrier): four were lower by 0.1 to 0.5 eV, and three were higher, the worst by 0.8 and 1.2 eV. Once a slower reaction's top fell by 0.5 eV, which made it the fastest. Both searches share their potentials and their rules for sites, so they can miss the same path.", "Outside the rates, energies are electronic ones, extrapolated to no smearing, with no zero-point, thermal or entropy terms and no spin–orbit coupling. They hold for this slab and coverage, and the slab's size wasn't varied for this case.", "The face is one ideal slab, without steps, defects or impurities other than any that its description names, and it carries one such molecule in each cell.", "These are calculated steps on ideal slabs, and no forecast of whether or where a film grows, even where the methods agree. A rule that we built on such steps called 22 of 50 published cases of selective deposition rightly (44%), where always saying “no selectivity” gets 25."], "doubts": ["This is one patch of 1.1 nm² of one glass, whose sites differ from each other and from other patches'.", "Some of these results are doubtful; see the notes after them."], "binding": {"value": {"quantity": "adsorption energy, which is negative where it binds. With its sign turned it's the barrier to desorption, if none lies in the way of adsorption", "eV": {"r²SCAN+rVV10": -3.88, "HSE06-D3(BJ)": -4.0, "optB88-vdW": -4.0, "rev-vdW-DF2": -3.36, "ωB97M-V": -4.12}, "agreement": "The slab's 5 methods with dispersion agree on the sign, and span 0.76 eV, or 20% of r²SCAN+rVV10's value."}, "relaxed_poses_above_the_lowest_in_r²SCAN+rVV10_eV": "0.00 (it reacted), 0.44, 0.68, 0.69, 0.92, 0.92. These are the relaxations' own energies, before any search for a lower magnetic state.", "held_by": "1 bond between its Hf and the face's O and 2 bonds between its O and the face's Al", "shortest_distances_Å": {"its Hf to the face's O": 2.05, "its O to the face's Al": 1.82}, "its_most_stretched_bond": "Hf–O, by 14%", "states": {"the surface alone": {"bonded_neighbours_Å": {"O71": "Al88 1.67, Al89 1.77", "Al88": "O71 1.67, O82 1.67, O61 1.76"}, "bader_charges_e": {"O71": -1.68, "Al88": 2.54}, "gap_eV": {"r²SCAN+rVV10": 4.33, "HSE06-D3(BJ)": 5.39}, "band_edges_from_the_vacuum_eV": {"r²SCAN+rVV10": {"highest_filled": -7.2, "lowest_empty": -2.87}, "HSE06-D3(BJ)": {"highest_filled": -8.03, "lowest_empty": -2.64}}, "dipole_e_Å": -0.65}, "the free molecule": {"bonded_neighbours_Å": {"Hf100": "O105 1.92, O147 1.92, O119 1.92, O133 1.92", "O119": "C116 1.41, Hf100 1.92"}, "bader_charges_e": {"Hf100": 2.64, "O119": -1.27}, "homo_lumo_gap_eV": {"r²SCAN+rVV10": 5.77, "HSE06-D3(BJ)": 6.29}}, "the bound molecule": {"bonded_neighbours_Å": {"O71": "Al88 1.75, Al89 1.86, Hf100 2.05", "Al88": "O82 1.69, O71 1.75, O61 1.79, O119 1.82", "Hf100": "O105 1.93, O133 1.93, O71 2.05, O147 2.06, O119 2.18", "O119": "C116 1.47, Al88 1.82, Hf100 2.18"}, "bader_charges_e": {"O71": -1.57, "Al88": 2.58, "Hf100": 2.66, "O119": -1.36, "sum over the atoms from the gas": -0.15}, "gap_eV": {"r²SCAN+rVV10": 4.38, "HSE06-D3(BJ)": 5.47}, "dipole_e_Å": 0.15}}, "vibrations": {"method": "r²SCAN+rVV10, harmonic, with imaginary wavenumbers written as negative", "moving_atoms": "C16H36HfO5", "zero_point_energy_less_the_reactants_eV": 0.13, "wavenumbers_per_cm": [3147, 3133, 3128, 3122, 3121, 3121, 3119, 3116, 3116, 3113, 3110, 3108, 3106, 3104, 3103, 3101, 3099, 3098, 3097, 3094, 3092, 3086, 3085, 3081, 3043, 3036, 3030, 3029, 3028, 3024, 3022, 3022, 3017, 3015, 3013, 3004, 1522, 1513, 1508, 1504, 1500, 1496, 1494, 1490, 1486, 1486, 1485, 1484, 1482, 1479, 1476, 1473, 1472, 1470, 1468, 1464, 1460, 1457, 1455, 1454, 1410, 1406, 1404, 1401, 1384, 1381, 1380, 1379, 1375, 1375, 1371, 1366, 1266, 1261, 1257, 1254, 1252, 1252, 1250, 1247, 1211, 1192, 1188, 1186, 1053, 1047, 1045, 1042, 1041, 1040, 1035, 1031, 1028, 992, 954, 952, 950, 948, 929, 926, 919, 913, 911, 911, 910, 908, 907, 904, 794, 791, 790, 783, 713, 623, 582, 578, 546, 539, 497, 493, 488, 476, 469, 467, 466, 461, 405, 396, 382, 379, 369, 365, 363, 351, 347, 327, 316, 290, 288, 285, 281, 278, 274, 265, 265, 260, 240, 233, 228, 225, 216, 202, 189, 180, 166, 156, 148, 141, 126, 118, 111, 105, 100, 94, 88, 83, 74, 63, 55, 45, 36, 34, 20, -22]}, "positions_Å": "O61 11.09 5.59 14.92; O71 8.84 6.77 16.12; O82 11.44 8.25 15.09; Al88 10.54 7.03 15.84; Al89 7.60 5.62 15.33; Hf100 8.73 6.40 18.13; C101 5.82 8.54 20.00; C102 7.10 8.96 19.28; C103 7.82 10.02 20.10; C104 6.78 9.47 17.88; O105 7.95 7.82 19.17; H106 5.17 9.39 20.15; H107 5.29 7.79 19.41; H108 6.06 8.11 20.97; H109 8.07 9.63 21.09; H110 7.19 10.91 20.22; H111 8.74 10.34 19.61; H112 7.70 9.79 17.36; H113 6.11 10.33 17.92; H114 6.31 8.69 17.28; C115 12.97 7.88 18.21; C116 11.49 8.15 18.43; C117 11.12 9.55 17.98; C118 11.16 7.95 19.90; O119 10.71 7.18 17.65; H120 13.22 7.84 17.15; H121 13.56 8.67 18.67; H122 13.25 6.92 18.65; H123 11.59 10.29 18.63; H124 11.44 9.74 16.95; H125 10.03 9.69 18.03; H126 10.12 8.18 20.11; H127 11.36 6.91 20.20; H128 11.78 8.61 20.51; C129 11.66 4.07 18.53; C130 10.42 3.89 19.40; C131 9.74 2.57 19.06; C132 10.78 3.92 20.89; O133 9.52 4.96 19.15; H134 12.38 3.27 18.72; H135 11.40 4.05 17.47; H136 12.14 5.02 18.75; H137 9.49 2.54 18.00; H138 8.82 2.45 19.64; H139 10.40 1.73 19.28; H140 11.45 3.10 21.14; H141 11.27 4.86 21.14; H142 9.87 3.83 21.49; C143 4.75 5.12 17.63; C144 6.14 4.63 17.99; C145 6.31 3.15 17.64; C146 6.35 4.80 19.50; O147 7.12 5.44 17.28; H148 4.03 4.78 18.37; H149 4.74 6.21 17.61; H150 4.42 4.73 16.66; H151 5.63 2.55 18.24; H152 7.33 2.82 17.85; H153 6.08 2.97 16.59; H154 5.59 4.25 20.04; H155 6.27 5.85 19.78; H156 7.33 4.43 19.81"}, "reactions": [{"sort": "scission of its Hf–OtBu bond", "equation": "Hf(OtBu)₄ → Hf(OtBu)₃* + OtBu*", "reacting_bonds": {"where_the_path's_search_began": "with the molecule's Hf brought to an O atom bonded to three Al, and its O to an Al atom bonded to one Al and four O, across the bond between those", "bonds_to_form": ["Hf100–O90", "O133–Al75"], "bonds_to_break": ["Hf100–O133"], "bonds_free_to_break_or_stay": ["O90–Al75"]}, "outcome": "No barrier was found along this path. DFT followed it downhill to the reacted state. It starts 4.32 eV below the reactants apart, with the gas's nearest atom 1.8 Å from one of the surface's. That took a rough scan of the bonds' lengths out of a shallow minimum, which rose by no more than 0.03 eV.", "doubts": ["Some of these results are doubtful; see the notes after them."], "values": [{"quantity": "reaction energy with all the products on the surface, from the reactants apart", "eV": {"r²SCAN+rVV10": -4.83, "HSE06-D3(BJ)": -4.97, "optB88-vdW": -4.96, "rev-vdW-DF2": -4.29, "ωB97M-V": -5.1}, "agreement": "The slab's 5 methods with dispersion agree on the sign, and span 0.81 eV, or 17% of r²SCAN+rVV10's value."}], "states": [{"state": "the path's start", "is": "a minimum", "energy_eV": -4.32, "lengths_Å": {"Hf100–O90": 2.11, "O133–Al75": 1.8, "Hf100–O133": 2.5, "O90–Al75": 1.79}, "bonded_neighbours_Å": {"Al75": "O77 1.78, O90 1.79, O133 1.80, O79 1.86, O67 1.99", "O90": "Al75 1.79, Al89 1.85, Al54 1.98, Hf100 2.11", "Hf100": "O105 1.91, O119 1.93, O90 2.11, O147 2.17, O71 2.33, O133 2.50", "O133": "C130 1.45, Al75 1.80, Hf100 2.50"}, "bader_charges_e": {"Al75": 2.58, "O90": -1.63, "Hf100": 2.67, "O133": -1.37, "sum over the atoms from the gas": -0.18}, "gap_eV": {"r²SCAN+rVV10": 4.27, "HSE06-D3(BJ)": 5.26}, "dipole_e_Å": 0.11, "other_bonds_since_the_reactants": "Al63–O77, O71–Hf100 and Al88–O147 formed"}, {"state": "the path's end", "is": "a minimum", "energy_eV": -4.83, "lengths_Å": {"Hf100–O90": 2.05, "O133–Al75": 1.91, "Hf100–O133": 4.46, "O90–Al75": 1.79}, "bonded_neighbours_Å": {"Al75": "O90 1.79, O77 1.81, O79 1.86, O67 1.88, O133 1.91", "O90": "Al75 1.79, Al89 1.91, Hf100 2.05", "Hf100": "O105 1.91, O119 1.92, O90 2.05, O147 2.12, O71 2.17", "O133": "C130 1.46, Al75 1.91, Al84 1.99"}, "bader_charges_e": {"Al75": 2.58, "O90": -1.58, "Hf100": 2.66, "O133": -1.41, "sum over the atoms from the gas": -0.26}, "gap_eV": {"r²SCAN+rVV10": 4.53, "HSE06-D3(BJ)": 5.61}, "dipole_e_Å": 0.44, "other_bonds_since_the_reactants": "Al63–O77, O71–Hf100, Al84–O133 and Al88–O147 formed, and Al54–O90 parted"}], "positions_Å": {"the path's end": "O67 7.55 2.78 13.49; O71 8.83 6.45 16.18; Al75 8.63 2.49 15.01; O77 9.33 0.85 14.68; O79 10.24 3.01 14.24; Al84 7.82 0.02 14.35; Al88 10.51 6.93 15.90; Al89 7.66 5.57 15.09; O90 8.43 4.02 15.91; Hf100 9.40 4.83 17.52; C101 5.75 4.93 19.16; C102 7.02 5.65 19.60; C103 7.24 5.47 21.10; C104 6.95 7.13 19.23; O105 8.14 5.08 18.93; H106 4.88 5.38 19.62; H107 5.63 4.99 18.07; H108 5.79 3.88 19.44; H109 7.34 4.41 21.34; H110 6.39 5.87 21.66; H111 8.14 5.99 21.42; H112 7.86 7.64 19.54; H113 6.10 7.61 19.73; H114 6.83 7.25 18.15; C115 11.73 1.53 16.98; C116 11.65 2.45 18.18; C117 12.97 3.19 18.34; C118 11.30 1.68 19.45; O119 10.61 3.40 17.96; H120 11.95 2.13 16.09; H121 12.53 0.79 17.09; H122 10.80 0.99 16.83; H123 13.78 2.48 18.52; H124 13.20 3.75 17.43; H125 12.94 3.87 19.19; H126 11.19 2.36 20.29; H127 10.37 1.13 19.32; H128 12.09 0.96 19.68; C129 7.56 1.94 18.05; C130 7.09 0.86 17.10; C131 7.91 -0.41 17.33; C132 5.61 0.60 17.35; O133 7.27 1.34 15.73; H134 7.37 1.65 19.08; H135 8.64 2.11 17.95; H136 7.03 2.87 17.85; H137 8.96 -0.25 17.10; H138 7.54 -1.25 16.72; H139 7.82 -0.72 18.37; H140 5.46 0.39 18.42; H141 5.02 1.47 17.08; H142 5.24 -0.27 16.81; C143 11.04 8.50 18.71; C144 11.57 7.07 18.66; C145 11.27 6.34 19.97; C146 13.06 7.05 18.36; O147 10.88 6.36 17.60; H148 11.26 9.02 17.77; H149 9.96 8.50 18.87; H150 11.51 9.04 19.53; H151 11.79 6.82 20.79; H152 11.58 5.30 19.92; H153 10.19 6.38 20.18; H154 13.62 7.51 19.17; H155 13.27 7.61 17.45; H156 13.41 6.03 18.22"}, "notes_on_the_results": {"doubts": ["In the path's start the molecule comes within 2.2 Å of its periodic image, so the values are those of a crowded layer."]}}], "rates": {"about": "Rates are by transition-state theory, from each named method's energies on r²SCAN+rVV10's structures, with a value for each temperature. The spread is the range of the methods' logarithms. rev-vdW-DF2 and optB88-vdW are close kin, so their agreement shows little. Gases are ideal, with their translation, rigid rotation, symmetry number and spin. Calculated vibrations are r²SCAN+rVV10's harmonic ones, of the whole molecule and of the surface's light atoms that it engages. A small imaginary one counts as real, and any under 50 cm⁻¹ is raised to that. Every site is taken to cover 0.2 nm², to match the calculated one, to ignore its neighbours and to trap each molecule that strikes it while it's empty. Desorption follows from that by detailed balance. “At once” marks a constant over kT/h, about 10¹³ s⁻¹, where this theory fails and no spread is given. A reaction's rate is how fast an unreacted site is converted for good, if that were its only reaction. A product can fall back until its by-product leaves, or until a further step uses it up, which is assumed to take a second. Only the time that a site spends unreacted is counted, so a rate can exceed that step's. A reaction with no barrier, whose product lies below the bound molecule, is taken straight from the gas, with no wait as that molecule, so its rate is an upper limit. The rate includes the wait for a molecule, so it can't exceed the collisions, and methods that all reach that limit may still differ on the barrier. Tunnelling, other conformers and a weakly bound molecule's free gliding are left out, so the spread isn't the whole error. These are single steps on an ideal face, and not rates of growth.", "celsius": [150, 250, 350, 450], "gas_pressure_Pa": 10, "log10_collisions_with_a_site_per_second": [4.1, 4.0, 4.0, 4.0], "the_whole_molecule": {"vibrations": "calculated", "entropy_of_adsorption_J_per_mol_K_at_250_C_and_1_bar": -296, "desorption": {"log10_prefactor_per_second_at_250_C": 23.3, "arrhenius_activation_energy_eV_at_250_C": {"r²SCAN+rVV10": 3.75, "rev-vdW-DF2": 3.23, "optB88-vdW": 3.87, "HSE06-D3(BJ)": 3.87, "ωB97M-V": 3.99}, "log10_rate_constant_per_second": {"r²SCAN+rVV10": [-21.4, -12.9, -7.1, -2.9], "rev-vdW-DF2": [-15.2, -7.9, -2.9, 0.7], "optB88-vdW": [-22.9, -14.0, -8.1, -3.8], "HSE06-D3(BJ)": [-22.9, -14.0, -8.0, -3.7], "ωB97M-V": [-24.2, -15.1, -9.0, -4.6], "spread": [9.0, 7.2, 6.1, 5.3]}}, "log10_share_of_sites_taken_if_it_did_not_react": {"r²SCAN+rVV10": [0.0, 0.0, 0.0, 0.0], "rev-vdW-DF2": [0.0, 0.0, 0.0, 0.0], "optB88-vdW": [0.0, 0.0, 0.0, 0.0], "HSE06-D3(BJ)": [0.0, 0.0, 0.0, 0.0], "ωB97M-V": [0.0, 0.0, 0.0, 0.0], "spread": [0.0, 0.0, 0.0, 0.0]}}, "reactions": [{"equation": "Hf(OtBu)₄ → Hf(OtBu)₃* + OtBu*", "note": "No barrier was found on the path to its product, so its rate is an upper limit.", "vibrations": "calculated", "log10_chance_that_a_colliding_molecule_reacts_before_it_leaves": {"r²SCAN+rVV10": [0.0, 0.0, 0.0, 0.0], "rev-vdW-DF2": [0.0, 0.0, 0.0, 0.0], "optB88-vdW": [0.0, 0.0, 0.0, 0.0], "HSE06-D3(BJ)": [0.0, 0.0, 0.0, 0.0], "ωB97M-V": [0.0, 0.0, 0.0, 0.0], "spread": [0.0, 0.0, 0.0, 0.0]}, "log10_rate_per_site_per_second": {"r²SCAN+rVV10": [4.1, 4.0, 4.0, 4.0], "rev-vdW-DF2": [4.1, 4.0, 4.0, 4.0], "optB88-vdW": [4.1, 4.0, 4.0, 4.0], "HSE06-D3(BJ)": [4.1, 4.0, 4.0, 4.0], "ωB97M-V": [4.1, 4.0, 4.0, 4.0], "spread": [0.0, 0.0, 0.0, 0.0]}}]}, "notes_on_the_results": {"doubts": ["The bound molecule comes within 2.2 Å of its periodic image, so its energy includes that contact."]}, "run_times": ["placing of the adsorbate's starts, by geometry alone: 14 s on 4 vCPUs (Intel Xeon).", "relaxations with a learned potential, and not DFT, 2 runs (156 atoms): 2 to 77 s each on one shared H100.", "anneals by molecular dynamics, and relaxations with a learned potential, and not DFT, 2 runs (156 atoms): 52 to 54 s each on one shared H100.", "search for poses with the learned potential PET-MAD-S 1.6.0 and D3 (156 atoms): 3,417 s on 16 vCPUs (AMD EPYC).", "r²SCAN+rVV10 relaxation, with the learned potential PET-MAD choosing the steps, 10 runs (99 to 156 atoms): 40 to 245 s each on 16 vCPUs (AMD EPYC, Intel Xeon).", "r²SCAN+rVV10 single point, with a search for lower electronic states, 7 runs (99 to 156 atoms): 41 to 279 s each on 16 vCPUs (AMD EPYC, Intel Xeon).", "r²SCAN+rVV10 relaxation of a molecule in the DFT code, with the learned potential PET-MAD choosing the steps (57 atoms): 172 s on 16 vCPUs (AMD EPYC).", "r²SCAN+rVV10 single point of a molecule in the DFT code, with a search for lower electronic states (57 atoms): 72 s on 16 vCPUs (AMD EPYC).", "search for the step's paths with the learned potential PET-MAD and D3(BJ) (156 atoms): 10,519 s on 16 vCPUs (Intel Xeon).", "first guesses at the step's saddles with the learned potential PET-MAD and D3(BJ) (156 atoms): 1,207 s on 16 vCPUs (AMD EPYC).", "searches for saddles and their ends with a learned potential, and not DFT, 3 runs (156 atoms): 43 to 309 s each on one shared H100.", "turning groups about their bonds, with no energies: 4 s on 4 vCPUs (AMD EPYC).", "checks of the proposed structures with the learned potential PET-MAD and D3(BJ) (156 atoms): 1,977 s on 8 vCPUs (AMD EPYC).", "r²SCAN+rVV10 search for saddles and their ends in the DFT code, with the learned potential PET-MAD choosing the steps (156 atoms): 1,236 s on 32 vCPUs (Intel Xeon).", "rev-vdW-DF2 single point of a molecule in the DFT code, with a search for lower electronic states (57 atoms): 38 s on 16 vCPUs (AMD EPYC).", "optB88-vdW single point of a molecule in the DFT code, with a search for lower electronic states (57 atoms): 37 s on 16 vCPUs (AMD EPYC).", "HSE06-D3(BJ) single point of a molecule in the DFT code, with a search for lower electronic states (57 atoms): 13 s on one H200.", "ωB97M-V single point of a molecule in the DFT code, with a search for lower electronic states (57 atoms): 29 s on one H200.", "rev-vdW-DF2 single point, with a search for lower electronic states, 2 runs (99 to 156 atoms): 44 to 59 s each on 16 vCPUs (AMD EPYC, Intel Xeon).", "optB88-vdW single point, with a search for lower electronic states, 2 runs (99 to 156 atoms): 50 to 53 s each on 16 vCPUs (AMD EPYC).", "HSE06-D3(BJ) single point, with a search for lower electronic states, 2 runs (99 to 156 atoms): 134 to 433 s each on 16 vCPUs (AMD EPYC, Intel Xeon).", "ωB97M-V single point, with a search for lower electronic states, 2 runs (99 to 156 atoms): 334 to 720 s each on 16 vCPUs (AMD EPYC).", "rev-vdW-DF2 single points on 2 structures in the DFT code, with a search for lower electronic states (156 atoms): 219 s on 16 vCPUs (Intel Xeon).", "optB88-vdW single points on 2 structures in the DFT code, with a search for lower electronic states (156 atoms): 346 s on 16 vCPUs (Intel Xeon).", "HSE06-D3(BJ) single points on 2 structures in the DFT code, with a search for lower electronic states (156 atoms): 683 s on 16 vCPUs (Intel Xeon).", "ωB97M-V single points on 2 structures in the DFT code, with a search for lower electronic states (156 atoms): 1,867 s on 16 vCPUs (AMD EPYC).", "r²SCAN+rVV10 force constants by finite differences in the DFT code, 14 runs (57 to 156 atoms): 75 to 4,625 s each on 16 vCPUs (AMD EPYC, Intel Xeon)."]}